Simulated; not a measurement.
{"formula": "BaMg2NiGa", "space_group": "P4/mmm", "property": "magnetic moments under pressure", "method": {"name": "r²SCAN, from cells of slightly less and more volume with the shape and atoms relaxed, at 0 K", "program": "dft", "known_error": "In our tests of r²SCAN on three strongly magnetic metals, the net moment's fall with pressure was within 12% of the measured one in two of them, but three times too small in YFe₂, and in 29 crystals whose d ln m/d ln V was 1 or more, another meta-GGA found no magnetic order in half, and typically differed by a factor of two in the rest."}, "notes": ["The remaining notes are on the crystal's structure and ground state.", "r²SCAN can give a metal moments that are too large, or that the real one lacks, and can choose the wrong order."], "structure": {"cell": {"a": 4.997, "c": 4.715}, "sites": [["Ba", "1a", 0, 0, 0], ["Mg", "2e", 0, 0.5, 0.5], ["Ni", "1d", 0.5, 0.5, 0.5], ["Ga", "1c", 0.5, 0.5, 0]], "relaxed_in": "r²SCAN", "starting_structure": "a calculated one from the Alexandria database"}, "values": {"log_moment_slope_with_log_volume": 0.62, "hydrostatic_bulk_modulus_GPa": 46.9}, "ground_state": {"method": "r²SCAN", "program": "dft", "energy_above_hull_meV_per_atom": 83, "magnetic_order": "ferromagnetic"}, "notes_on_the_results": {"notes": ["With 2% less and more volume (steps of 0.02 in ln V), and the shape and atoms relaxed, in the same magnetic order, the pressure changes by +0.98 and −0.90 GPa, which is a bulk modulus of 46.9 GPa. Each 1% of volume changes a by 0.36% and c by 0.29%.", "The integral of the spin density's size, which is 0.24 μB per atom, changes by −1.25% when squeezed and by +1.22% when stretched, so d ln m/d ln V is 0.62. The net moment changes by −0.006 and +0.006 μB per formula unit."]}, "run_times": {"this_property": ["r²SCAN relaxation in a fixed cell, 5 runs (5 atoms, 686 k-points, spin-polarised, 1 step): 5 to 13 s each on 16 vCPUs, summing to 35 s."]}}